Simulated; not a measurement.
{"formula": "Sr3Ti2O7", "space_group": "I4/mmm", "property": "point defect", "of": {"defect": "interstitial O"}, "method": {"name": "r²SCAN supercell at one k-point, searched from several starting structures in PBEsol, relaxed in VASP, given its energies by single points in our DFT code, corrected for its size, and set against HSE06's band edges, with VASP's changes of energy in a larger supercell of 240 atoms", "program": "VASP 6.6.1 for the supercells' structures, with our DFT code for their energies, our DFT code for the band edges and the permittivity, and pydefect 0.10.1 for the correction", "known_error": "This sort of defect wasn't checked systematically, but donors' levels deeper than 0.1 eV were 0.4 eV from measured ones on average, and anion vacancies' 0.6 eV; formation energies were 0.5 eV off for Schottky and Frenkel pairs, nearly all in halides, and a like calculation of neutral oxygen vacancies was 0.8 eV off; those tests had no larger supercell. All those tests but the oxygen vacancies' had VASP's energies for the supercells, and not our DFT code's. The cells weren't relaxed again in our DFT code, which would usually change the energies only slightly. A capture's relaxation and emission peak are more sensitive to that."}, "notes": ["Charges from +2 to −2 were calculated, in a supercell of 108 atoms whose images lie 11.7 Å apart. There, at one mean-value k-point, away from Γ, VASP relaxed 32 defect structures with PBEsol, and then, with r²SCAN, the best at each charge that the defect held. A relaxation stops, often at its first step in the second functional, once it is predicted to gain under 4 meV more in the first or 8 meV in the second, and that gain is counted. One that runs out of steps may have up to 50 meV left. The size correction (after Kumagai and Oba) uses a static permittivity of 28 to 183 by axis.", "Each charge's spin was chosen at a k-point that splits degenerate levels, and in PBEsol unless another came close there, so a higher one may be the true one. Only its likeliest places were calculated, so a lower one may have been missed. Only the nearest neighbours are listed, so longer bonds may be left out. In such a compound of Ti, HSE06's gap may be too wide as well as too narrow, and the levels' depths err with it. The edges' error also passes into the formation energies of charged states, and of those with a shallow or localised carrier.", "The remaining notes are on the crystal's structure and ground state.", "The gap in r²SCAN is typically 20 to 30% too narrow, by our tests."], "caution": "Some of these results are doubtful; see the notes after them.", "structure": {"cell": {"a": 3.902, "c": 20.343}, "sites": [["Sr", "2a", 0, 0, 0], ["Sr", "4e", 0, 0, 0.1843], ["Ti", "4e", 0, 0, 0.4024], ["O", "2b", 0, 0, 0.5], ["O", "4e", 0, 0, 0.3064], ["O", "8g", 0, 0.5, 0.0961]], "relaxed_in": "r²SCAN", "starting_structure": "a measured one from the Crystallography Open Database"}, "values": {"host_band_gap_eV": 3.44, "stable_charges": null, "transition_levels": [{"charges": "+1/0", "above_valence_band_eV": null, "below_conduction_band_eV": null}, {"charges": "0/-2", "above_valence_band_eV": 2.32, "below_conduction_band_eV": 1.12}], "formation_energy_with_fermi_level_at_valence_band_top_eV": {"+1": null, "0": 1.77, "-1": 4.4, "-2": 6.41}, "formation_energy_with_fermi_level_in_mid_gap_eV": 1.77, "growth_for_these_energies": {"favours_the_defect": "most", "chemical_potentials_from_elements_at_0_K_eV": {"O": -1.1}, "in_equilibrium_with": ["O₂ gas at 1000 K and 1 bar"]}, "opposite_growth": {"chemical_potentials_from_elements_at_0_K_eV": {"O": -5.5}, "in_equilibrium_with": ["solid Sr₂TiO₄ from the Materials Project", "solid Ti₂O from the Materials Project"], "adds_to_formation_energy_eV": 4.4}, "unpaired_electrons": {"+1": 1, "0": 0, "-2": 0}, "capture_of_a_carrier": {"charge_before": -2, "captures": "hole", "zero_phonon_line_eV": 2.01, "relaxation_energy_eV": null, "mean_phonon_energy_meV": null, "huang_rhys_factor": null, "classical_barrier_to_nonradiative_capture_eV": null, "emission_peak_if_radiative_eV": null, "emission_width_at_300_K_eV": null}}, "ground_state": {"method": "r²SCAN", "program": "our DFT code", "energy_above_hull_meV_per_atom": 0, "magnetic_order": "none"}, "notes_on_the_results": {"notes": ["Aligned by the mean electrostatic potential, HSE06's valence-band top lies 0.71 eV below r²SCAN's, and its conduction-band bottom 0.41 eV above r²SCAN's, whose gap is 2.33 eV with the supercell's settings. Unless it is said below, a deep level stays put while those edges move, so its depth changes by that edge's shift.", "The formation energies and levels are from single points in our DFT code with r²SCAN, at the same k-point, on the structures that VASP relaxed: the perfect cell's and the defect's at charges of +2, +1, 0, −1 and −2. The elements' energies are our DFT code's too, as the chemical potentials are. The structures, the spins, the orbitals that decide which states count, the changes in the larger supercell and the relaxation that follows a capture are VASP's. So are r²SCAN's own gap and band edges above, and the energy by which the perfect crystal traps a carrier, which therefore compares only roughly with the energies here.", "With r²SCAN, VASP also relaxed the states that are stable or nearly so in a larger supercell, of 240 atoms whose images lie 15.3 Å apart, and corrected them likewise. That changed their energies by +0.02 eV at +2, 0.00 eV at +1, −0.02 eV at 0, −0.03 eV at −1 and −0.05 eV at −2. The results include those changes, while the structures, the relaxation that follows a capture and any other state's energy are the first cell's. Counting from the valence-band top, the first cell alone gave (+1/0) at 0.88 eV; (0/−2) at 2.33 eV. Not all of that is settled.", "The level (0/−2) takes more than one electron at once (negative U), and there the charge −1 lies 0.31 eV higher.", "At a charge of −2, it has 4 Sr at 2.29 Å and 4 O at 2.67 Å. At a charge of 0, it has 1 O at 1.46 Å, and one O atom has moved 0.8 Å away from it. At a charge of +1, with one unpaired electron and 69% of the atoms' spin on four O, it has 1 O at 1.41 Å.", "At a charge of +2 it or the atoms near it can rearrange, but the best such structure that was found seems to miss being stable by 0.25 eV (which isn't settled) where it comes nearest: it has 1 O at 1.36 Å.", "From its element at 0 K, whatever else that would form, it costs 1.10 eV less.", "At a charge of −2 the defect can capture a hole from the valence-band top, which frees 2.01 eV. The energy that the atoms then give to phonons is uncertain, since before they move the captured carrier may lie partly in a band, so it isn't given, and nor is what follows from it. Any error in HSE06's gap passes into these energies. This capture is at the level (−1/−2), 2.01 eV above the valence-band top and 1.43 eV below the conduction-band bottom. That isn't among the levels above, since the state at a charge of −1 seems to miss being stable by 0.31 eV (which isn't settled) where it comes nearest. In that state, with one unpaired electron and 64% of the atoms' spin on one O, it has 4 O at 2.25 to 2.71 Å and 4 Sr at 2.34 to 2.52 Å. The hole is taken from its band's edge, though by this method it first traps itself in this crystal, by 0.46 eV, which would lower the zero-phonon line by as much.", "This method gives each carrier all of its band edge's move from r²SCAN to HSE06, or none of it, though a carrier may really take a part. Carriers that several atoms near the defect share, or that spread widely only in the larger supercell, are given none, which may leave the calculated state too low at a charge of +2 and +1. So the energy at a charge of +2 or +1 turns on that, and isn't settled. That leaves the list of stable charges and the level (+1/0) unsettled.", "These numbers aren't settled, and are only for information. The charges that came out stable are +1, 0 and −2. With the Fermi level at the valence-band top, the formation energy came out at 1.15 eV at a charge of +2 and 0.90 eV at +1. Counted from the valence-band top, the runs put the level (+1/0) at 0.87 eV.", "O₂ is taken as no richer than at 1000 K and 1 bar, and all else is at 0 K. With the Fermi level less than 0.23 eV below the conduction-band bottom its energy is below zero, so it would form until it had pushed the Fermi level back."]}, "run_times": {"this_property": ["Our DFT code, r²SCAN single point, 7 runs: from 7 s (12 atoms, 64 k-points) to 3.4 min (109 atoms, 1 k-point, spin-polarised, charged cell) on 4 vCPUs, summing to 13 min.", "Our DFT code, HSE06 single point with band energies (12 atoms, 64 k-points, bands at 4 k-points): 12 min on 16 vCPUs (AMD EPYC).", "Our DFT code, r²SCAN single point with band energies (12 atoms, 144 k-points, bands at 4 k-points): 9 s on 4 vCPUs (AMD EPYC).", "Our DFT code, r²SCAN DFPT Γ-point phonons, permittivity and Born charges with their ground state (12 atoms, 100 k-points, further k-points of its own for the field's response): 16 s on 16 vCPUs (AMD EPYC).", "pydefect, finite-size charge corrections, 33 runs: 2 to 6 s each on 4 vCPUs, summing to 1.7 min.", "Its runs, timed or not, include those on the perfect crystal, and any on an element, but not those behind its hull of competing phases."]}}